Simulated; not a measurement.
{"formula": "MoSbOF9", "space_group": "P2_1/c", "property": "refractive index and optical absorption", "method": {"name": "r²SCAN+rVV10 by independent particles, moved to HSE06's gap, without excitons, local fields, phonons or spin–orbit coupling", "program": "dft", "known_error": "In our tests on 54 crystals with direct gaps over 1.2 eV, it missed the refractive index measured below the gap by 3% on average, while Abbe numbers were about a quarter too high, and absorption near the edge was often only half the measured."}, "notes": ["Local fields would lower the index and the absorption most for light polarised perpendicular to its chains. If p, d or f levels of Sb form a band edge, spin–orbit coupling mixes them, which can brighten a weak or forbidden transition, though not one that parity forbids, and can shrink the spread between polarisations.", "The onsets share the error of HSE06's gap. In our tests on 35 oxides of early transition metals to which it gave over 4 eV, HSE06's gap was always wider than the measured one, mostly an edge of absorption, by 1.0 eV on average.", "Coordinates of k are in the reciprocal axes of the conventional cell.", "The remaining notes are on the crystal's structure and ground state.", "In a wide-gap oxide of Ti, V, Nb, Ta, Mo or W, the gap in r²SCAN+rVV10 is typically 0 to 15% below the measured edge of absorption, by our tests."], "structure": {"cell": {"a": 7.143, "b": 10.259, "c": 11.451, "beta": 126.07}, "sites": [["Mo", "4e", 0.0021, 0.1828, 0.1536], ["Sb", "4e", 0.4014, 0.0181, 0.6844], ["O", "4e", 0.2589, 0.7467, 0.4417], ["F", "4e", 0.0498, 0.5199, 0.3125], ["F", "4e", 0.0346, 0.1377, 0.0123], ["F", "4e", 0.1308, 0.2531, 0.3311], ["F", "4e", 0.1662, 0.1502, 0.6461], ["F", "4e", 0.1869, 0.6109, 0.145], ["F", "4e", 0.2806, 0.0227, 0.489], ["F", "4e", 0.3763, 0.1128, 0.2815], ["F", "4e", 0.3963, 0.6541, 0.7766], ["F", "4e", 0.4835, 0.5154, 0.6207]], "relaxed_in": "r²SCAN+rVV10", "starting_structure": "a measured one from the Crystallography Open Database"}, "values": {"refractive_index_at_long_wavelengths": 1.58, "electronic_permittivity": 2.51, "refractive_index_at_589_nm": 1.6, "refractive_index_at_589_nm_by_polarisation": {"along b": 1.58, "at 18° from c": 1.59, "at 54° from a": 1.64}, "birefringence_at_long_wavelengths": 0.052, "birefringence_at_589_nm": 0.055, "abbe_number": 47, "onset_of_direct_absorption_at_1_per_μm_eV": 5.78, "onset_above_band_gap_eV": 0.11, "onset_of_direct_absorption_at_10_per_μm_eV": 6.81, "direct_absorption_at_589_nm_per_μm": 0, "efficiency_of_an_ideal_solar_cell_0.5_μm_thick_by_direct_absorption_percent": 0.0}, "ground_state": {"method": "r²SCAN+rVV10", "program": "dft", "energy_above_hull_meV_per_atom": 0, "magnetic_order": "none"}, "notes_on_the_results": {"notes": ["Every transition is moved up by 1.53 eV, which makes the least direct gap 5.68 eV, as in HSE06. That is also its band gap.", "The transition across r²SCAN+rVV10's least direct gap, at the zone-boundary point k = (0.5, 0, 0), is forbidden or nearly so: its Kane energy 2|p|²/m is under 0.01 eV. The first transition at that point whose mean Kane energy is 1 eV or more lies 1.46 eV higher.", "Some polarisation reaches 1 per μm at 5.72 eV, and at 6.15 eV all of them do, a spread of 0.43 eV. The first polarisation lies at 46° from a and the last along b, 90° apart. In between, the strongest absorption falls back to 0.06 per μm, at 5.90 eV.", "Up to 13 eV, the mean ε₂, smoothed, has peaks of 3.5 at 7.5 eV, 2.6 at 8.7 eV, 1.2 at 9.8 eV and 3.4 at 11.6 eV.", "The remaining notes are on the crystal's structure and ground state.", "Its volume ends 9% smaller than in the measured structure from which it began. The calculation leaves out thermal and zero-point expansion."]}, "run_times": {"this_property": ["HSE06 single point with band energies (48 atoms, 12 k-points, bands at 6 k-points): 54 s on 32 vCPUs (AMD EPYC).", "r²SCAN+rVV10 single point with independent-particle optics, 2 runs (48 atoms, 24 k-points): 39 s (1 k-point for the optics, 103 empty bands) and 9.5 min (164 empty bands) on 16 vCPUs (AMD EPYC).", "Together these used 3.2 vCPU-hours."]}}